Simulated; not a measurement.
{"formula": "InAlTe2", "space_group": "I4/mcm", "property": "band gap", "method": {"name": "HSE06, without phonons or spin–orbit coupling, but for the values that name the coupling", "program": "dft"}, "notes": ["HSE06's band edges were sought on its k-mesh, at points where the ground state's bands lie at or near their edges, and where its own levels pointed to a narrower gap. So a place that symmetry doesn't fix is usually taken from those bands, and is only rough.", "The change that spin–orbit coupling makes to the gap is from HSE06 made self-consistent with it.", "Coordinates of k are in the reciprocal axes of the conventional cell."], "caution": "Some of these results are doubtful; see the notes after them.", "structure": {"cell": {"a": 8.495, "c": 6.717}, "sites": [["In", "4a", 0, 0, 0.25], ["Al", "4b", 0, 0.5, 0.25], ["Te", "8h", 0.1695, 0.6695, 0]], "relaxed_in": "r²SCAN+rVV10", "starting_structure": "a calculated one, made by putting other elements into a structure from the Materials Project or the Crystallography Open Database and relaxing it with the learned potential PET-OMat"}, "values": {"band_gap_eV": 0.2, "gap_type": "indirect", "valence_top_at": "near k = (0, 0, 0.67)", "conduction_bottom_at": "zone-boundary point k = (1, 0, 0)", "least_direct_gap_eV": 0.26, "least_direct_gap_at": "zone-boundary point k = (1, 0, 0)", "band_gap_with_spin_orbit_eV": 0.18, "least_direct_gap_with_spin_orbit_eV": 0.26}, "ground_state": {"method": "r²SCAN+rVV10", "program": "dft", "energy_above_hull_meV_per_atom": 0, "band_gap_eV": 0.05, "band_gap_with_spin_orbit_eV": 0.0, "magnetic_order": "none"}, "notes_on_the_results": {"notes": ["In so narrow a gap the coupling may have inverted the bands, which this calculation doesn't check."], "on_the_method": {"known_error": "In our tests on 27 semiconductors to which it gave under 1 eV, HSE06 missed the measured gap by 0.2 eV on average."}}, "run_times": {"this_property": ["HSE06 single point with band energies, 6 runs (8 atoms): from 11 s (45 k-points, bands at 4 k-points) to 39 s (4×4×4 k-mesh, bands at 3 k-points) on 16 vCPUs, summing to 1.9 min.", "HSE06+SOC single point with band energies, 3 runs (8 atoms, 45 k-points): from 1.7 min (bands at 3 k-points) to 2.8 min (bands at 2 k-points) on 16 vCPUs (AMD EPYC), summing to 6.2 min.", "Together these used 2.2 vCPU-hours."]}}